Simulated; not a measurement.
{"formula": "Sr2ZnGe2OS6", "space_group": "P-42_1m", "property": "Seebeck coefficient against doping and temperature", "of": {"carriers": "holes"}, "method": {"name": "Boltzmann equation at a constant relaxation time, on r²SCAN's bands with spin–orbit coupling", "program": "The DFT code and BoltzTraP2 26.3.1", "known_error": "In our only tests with gaps over 1 eV in r²SCAN, on three oxides and TiCoSb, whose gaps reach 2.2 eV, it fell short of all 14 measured coefficients, typically by a third. Our checks add no k-points between the lines that a note describes, so a value can occasionally be off by several times what they show, above all where many bands cross near an edge, as in a supercell."}, "notes": ["Each mass is that of one parabolic band with as many holes and the same conductivity or Seebeck coefficient.", "The values without an axis are for grains of all orientations side by side.", "While one sign of carrier conducts, the coefficient depends on how the relaxation time changes with energy, and not on its length. The second set of values has scattering in proportion to the density of states, which in doped crystals missed measurements by more, nearly always falling short, and sometimes had the wrong sign.", "Doping only moves the Fermi level in the static crystal's bands, which is crude at 10²¹ per cm³. Phonon drag and polarons are left out, and whether the crystal can be so doped or so heated isn't calculated.", "The remaining notes are on the crystal's structure and ground state.", "The gap in r²SCAN is typically 20 to 30% too narrow, by our tests."], "caution": "Some of these results are doubtful; see the notes after them.", "structure": {"cell": {"a": 9.443, "c": 6.205}, "sites": [["Sr", "4e", 0.1584, 0.6584, 0.4998], ["Zn", "2a", 0, 0, 0], ["Ge", "4e", 0.3735, 0.8735, 0.0768], ["O", "2c", 0, 0.5, 0.8047], ["S", "4e", 0.3658, 0.8658, 0.7306], ["S", "8f", 0.0625, 0.1759, 0.7568]], "relaxed_in": "r²SCAN", "starting_structure": "a measured one from the Crystallography Open Database"}, "values": {"net_doping_per_cm3": [1e+18, 1e+19, 1e+20, 1e+21], "seebeck_coefficient_microvolt_per_K": {"300 K": [692, 494, 298, 118], "600 K": [764, 565, 367, 172], "900 K": [798, 600, 402, 204]}, "seebeck_coefficient_with_scattering_by_density_of_states_microvolt_per_K": {"300 K": [638, 439, 243, 66], "600 K": [722, 523, 326, 135], "900 K": [767, 568, 370, 175]}, "seebeck_coefficient_by_axis_microvolt_per_K": {"a": {"300 K": [699, 501, 305, 124], "600 K": [768, 569, 371, 175], "900 K": [798, 599, 401, 202]}, "c": {"300 K": [660, 461, 264, 78], "600 K": [740, 541, 344, 154], "900 K": [804, 605, 408, 218]}}, "conductivity_over_relaxation_time_1e18_per_ohm_m_s": {"300 K": [0.012, 0.12, 1.2, 9.5], "600 K": [0.0075, 0.075, 0.74, 6.4], "900 K": [0.0053, 0.053, 0.52, 4.7]}, "conductivity_over_relaxation_time_by_axis_1e18_per_ohm_m_s": {"a": {"300 K": [0.015, 0.15, 1.4, 12], "600 K": [0.0097, 0.097, 0.95, 8.4], "900 K": [0.0069, 0.069, 0.68, 6.2]}, "c": {"300 K": [0.0063, 0.062, 0.6, 3.9], "600 K": [0.0031, 0.031, 0.3, 2.4], "900 K": [0.0021, 0.021, 0.2, 1.8]}}, "fermi_level_below_the_valence_band_top_eV": {"300 K": [-0.15, -0.09, -0.03, 0.05], "600 K": [-0.36, -0.24, -0.12, 0.01], "900 K": [-0.59, -0.41, -0.23, -0.04]}, "conductivity_mass_in_electron_masses": {"300 K": [2.4, 2.4, 2.4, 3.0], "600 K": [3.8, 3.8, 3.8, 4.4], "900 K": [5.3, 5.4, 5.4, 6.0]}, "seebeck_mass_in_electron_masses": {"300 K": [4.7, 4.7, 4.7, 4.4], "600 K": [4.1, 4.1, 4.0, 3.7], "900 K": [3.5, 3.5, 3.5, 3.3]}, "highest_power_factor_over_relaxation_time_1e10_W_per_m_K2_s": {"300 K": 15, "600 K": 19, "900 K": 19}, "doping_at_that_power_factor_per_cm3": {"300 K": 5e+20, "600 K": 8e+20, "900 K": 1e+21}, "seebeck_coefficient_at_that_power_factor_microvolt_per_K": {"300 K": 171, "600 K": 191, "900 K": 204}, "gap_of_these_bands_eV": 2.87}, "ground_state": {"method": "r²SCAN", "program": "dft", "energy_above_hull_meV_per_atom": 0, "magnetic_order": "none"}, "notes_on_the_results": {"notes": ["The bands have a gap of 2.87 eV, against a gap of 2.87 eV without spin–orbit coupling.", "Within 0.3 eV of their top, the valence bands have maxima at M (one valley, shared by 2 bands), at Γ (one valley, 0.08 eV lower), at Z (one valley, in one spin–orbit branch, 0.11 eV lower), at Z (one valley, 0.14 eV lower) and further off at other points. Valleys with a barrier of under 15 meV between them count as one. Where the coupling parts the spins, a valley that is named for a point may lie beside it. Where two bands cross, the interpolation can make the crossing look like a valley.", "The sums count the calculated bands' states within 1.2 eV of the band edges, with BoltzTraP2's limit on the Fermi function's argument (fd._FD_XMAX) set to 60. For the second set, our script finds the mean squared velocity at each energy in bins of 0.005 meV, on up to eight randomly shifted k-meshes.", "BoltzTraP2 interpolated the bands from 203 k-points that symmetry leaves distinct, and misses further points near the edges by about 1 meV. The crystal's lattice planes lie up to 9.4 Å apart, so each k-point near a band edge was put on a line of 12 across the zone, at right angles to those planes. As a check, the sums were repeated with lines of half as many, with other random shifts. That changes the given tables of Seebeck coefficients and conductivities by 4% or less, with a coefficient's size taken as at least 86 μV/K and at most 500.", "The highest power factor is sought among the dopings of 10¹⁷ to 10²¹ per cm³ that give the coefficient the carriers' own sign, and leave the Fermi level within 0.5 eV of the gap. At 900 K it is still rising at one of those limits."]}, "run_times": {"this_property": ["r²SCAN+SOC single point with band energies, 3 runs (24 atoms, 16 k-points): from 48 s (bands at 19 k-points) to 2.2 min (bands at 66 k-points) on 16 vCPUs, summing to 3.9 min.", "r²SCAN+SOC single point with band energies (24 atoms, 16 k-points, bands at 141 k-points): 17 min on 16 vCPUs (Intel Xeon).", "BoltzTraP2, band interpolation and Boltzmann transport, 2 runs (24 atoms, 40 bands): 28 s (134 irreducible k-points) and 35 s (203 irreducible k-points) on 4 vCPUs (AMD EPYC).", "BoltzTraP2, band interpolation and search for valleys (24 atoms, 40 bands, 68 irreducible k-points): 2 s on 4 vCPUs (AMD EPYC).", "Together these used 5.6 vCPU-hours."]}}